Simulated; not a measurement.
{"pair": "Al–Co", "atomic_numbers": [13, 27], "series": ["Short-range repulsion between Al and another atom", "Short-range repulsion between Co and another atom"], "about": "The energy of two neutral atoms as they're pushed together, over that of the separate atoms in the same method. It sets how an ion scatters and slows in plasma etching, sputtering and implantation. Each value is that of the lowest electronic state found with the nuclei at rest. A real collision can be too fast to stay in that state, and can eject electrons, and in a solid the neighbours change the last few eV.", "method": "All-electron calculations in PySCF, spin-unrestricted, with scalar relativity (spin-free X2C), Gaussian nuclei, density fitting and no spin–orbit coupling. The basis is Dyall's uncontracted all-electron triple-zeta one, to which we added even-tempered diffuse functions, and d and f functions in its gaps. It has no counterpoise correction. Of the functionals, r²SCAN is the main one, and only ωB97M-V has a term for dispersion.", "search": "At each distance r²SCAN searched the spins and the numbers of filled σ, π, δ and φ orbitals, in the like double-zeta basis, with real orbitals and the symmetry C2v. It moved one electron at a time, tried the neighbouring distances' configurations and orbitals, and tried opposite spins on the two atoms. The other methods ranked up to twelve of its configurations within 2 eV of its lowest, in that basis. Its own lowest few and each of theirs were then run in the triple-zeta basis, where each method gives its lowest. They all start from r²SCAN's orbitals, so they can miss a state that it puts higher or lacks, as where Hartree–Fock would part the two spins further, or slide into another of the same symmetry. No solution's stability was tested, so one may be a saddle point, and too high. For each free atom, up to eight within 2 eV were run in every method. A d-block atom was also run from every high-spin filling of its s and d orbitals, and of their hybrids. Under about 100 eV, Hartree–Fock then made a like search of its own for the pair, and gives the lower of its two results. MP2 and CCSD(T) weren't run on that search's states.", "correlated_methods": "CCSD(T) is unrestricted MP2 in the triple-zeta basis, plus the difference between CCSD(T) and MP2 in the double-zeta one, without its highest empty orbitals. For the pair it's the lowest over the configurations that are lowest in r²SCAN, ωB97M-V or MP2. A run with an amplitude over 0.6 has broken down, and isn't counted, for the pair or for an atom. CCSD(T) also needs the same Hartree–Fock determinant in both bases. So under 100 eV it isn't given where a jump in the difference between their MP2 correlation energies suggests otherwise, as at about 0.2% of points. MP2 and CCSD(T) correlate the outer 36 of the 40 electrons, and are given only at distances where a gap still lies between those and the rest. In MP2 tests of four heavy pairs that freeze shallow shells, that raised the repulsion by up to 4% at 20 to 110 eV, and by up to 16% at a few eV.", "formulas": "ZBL, Kr–C and Molière aren't calculations of this pair. They're the general screened Coulomb formulas that simulators of sputtering and implantation use, with the last two on Firsov's screening length, as in SDTrimSP's manual (Mutzke et al., report IPP 2019-02).", "numerical_checks": "A sample of 89 pairs was searched again, about twice as widely. Atoms with open d shells are the hardest to search, and there is one such atom in 39 of those pairs, and two in 14. Of the sample's 1845 distances, the second search was over 0.05 eV lower at 5 (at worst by 0.08 eV, for Mg–La at 2.2 Å, or 4% of its energy of 2.11 eV), and the first at 4 (at worst by 0.12 eV, for Br–Zr at 2 Å, or 7.1% of its energy of -1.67 eV). At 24 test geometries of 12 pairs, a much finer grid, exact integrals on the same density, and dropping fewer nearly dependent functions each moved r²SCAN's repulsion by at most 0.004 eV, and at most 0.7%.", "lab_check": "This sort of pair hasn't been checked against measurements, which we have only for pairs of noble gases. Pairs of noble gases missed our check against 26 curves of 14 pairs, which were fitted to the scattering of fast beams between 1954 and 1974, and mostly come from one review (Leonas, Sov. Phys. Usp. 15, 266 (1973)). At the middles of those curves, from 0.4 to 78 eV, r²SCAN's closest approach is off by a mean 5.4% (the mark was 5%, the signed mean is +3.7% and the worst 13%), CCSD(T)'s by 5.4% and the ZBL formula's by 9.7%. In its changes between pairs, of a mean 0.61 Å, r²SCAN is off by 21% (the mark was a third), with the right sign in 219 of the 222 over 0.1 Å.", "doubts": ["CCSD(T) puts the free Co atom's configuration that is lowest in r²SCAN 0.6 eV over another. So the two methods' curves end in unlike atoms, and r²SCAN's last few eV are less sure, as are the formulas' errors against them.", "Some of these results are doubtful; see the notes after them."], "free_atoms_in_r²SCAN": {"Al": {"spin": 1, "highest_filled_level_eV": -3.33}, "Co": {"spin": 3, "highest_filled_level_eV": -4.22}}, "energies_eV": [{"distance_Å": 0.15, "r²SCAN": 11780.4, "LDA": 11766.1, "PBE0": 11778.3, "ωB97M-V": 11782.7, "Hartree–Fock": 11785.6, "MP2": 11780.8, "CCSD(T)": 11781.0, "ZBL": 11762.5, "Kr–C": 11921.3, "Molière": 11434.5}, {"distance_Å": 0.2, "r²SCAN": 6741.6, "LDA": 6728.8, "PBE0": 6739.2, "ωB97M-V": 6743.1, "Hartree–Fock": 6744.5, "MP2": 6740.6, "CCSD(T)": 6740.7, "ZBL": 6768.9, "Kr–C": 6926.0, "Molière": 6689.1}, {"distance_Å": 0.25, "r²SCAN": 4305.4, "LDA": 4293.5, "PBE0": 4303.6, "ωB97M-V": 4306.8, "Hartree–Fock": 4310.6, "MP2": 4306.0, "CCSD(T)": 4306.1, "ZBL": 4229.9, "Kr–C": 4387.8, "Molière": 4301.5}, {"distance_Å": 0.3, "r²SCAN": 2826.3, "LDA": 2816.6, "PBE0": 2824.6, "ωB97M-V": 2827.1, "Hartree–Fock": 2830.2, "MP2": 2826.0, "CCSD(T)": 2826.3, "ZBL": 2793.8, "Kr–C": 2939.9, "Molière": 2950.1}, {"distance_Å": 0.35, "r²SCAN": 1901.9, "LDA": 1893.9, "PBE0": 1900.6, "ωB97M-V": 1902.7, "Hartree–Fock": 1905.0, "MP2": 1901.1, "CCSD(T)": 1901.4, "ZBL": 1922.3, "Kr–C": 2048.9, "Molière": 2118.0}, {"distance_Å": 0.4, "r²SCAN": 1323.9, "LDA": 1316.8, "PBE0": 1323.2, "ωB97M-V": 1324.7, "Hartree–Fock": 1328.2, "MP2": 1323.5, "CCSD(T)": 1324.0, "ZBL": 1365.5, "Kr–C": 1470.8, "Molière": 1572.2}, {"distance_Å": 0.45, "r²SCAN": 950.5, "LDA": 943.6, "PBE0": 950.1, "ωB97M-V": 951.4, "Hartree–Fock": 956.9, "MP2": 950.3, "CCSD(T)": 951.4, "ZBL": 995.4, "Kr–C": 1080.9, "Molière": 1196.3}, {"distance_Å": 0.5, "r²SCAN": 700.0, "LDA": 693.4, "PBE0": 699.8, "ωB97M-V": 700.9, "Hartree–Fock": 707.1, "MP2": 699.5, "CCSD(T)": 701.1, "ZBL": 741.2, "Kr–C": 809.7, "Molière": 927.3}, {"distance_Å": 0.6, "r²SCAN": 403.8, "LDA": 398.6, "PBE0": 403.4, "ωB97M-V": 404.7, "Hartree–Fock": 409.6, "MP2": 403.7, "CCSD(T)": 404.9, "ZBL": 432.3, "Kr–C": 476.1, "Molière": 579.8}, {"distance_Å": 0.7, "r²SCAN": 245.6, "LDA": 241.5, "PBE0": 245.5, "ωB97M-V": 246.5, "Hartree–Fock": 250.9, "MP2": 245.6, "CCSD(T)": 246.7, "ZBL": 265.5, "Kr–C": 293.9, "Molière": 375.8}, {"distance_Å": 0.8, "r²SCAN": 147.7, "LDA": 144.2, "PBE0": 147.9, "ωB97M-V": 148.7, "Hartree–Fock": 153.4, "MP2": 147.4, "CCSD(T)": 148.7, "ZBL": 169.5, "Kr–C": 188.5, "Molière": 249.6}, {"distance_Å": 0.9, "r²SCAN": 87.74, "LDA": 84.79, "PBE0": 88.16, "ωB97M-V": 88.82, "Hartree–Fock": 93.4, "MP2": 87.18, "CCSD(T)": 88.62, "ZBL": 111.4, "Kr–C": 124.5, "Molière": 168.6}, {"distance_Å": 1.0, "r²SCAN": 52.7, "LDA": 49.57, "PBE0": 53.31, "ωB97M-V": 53.69, "Hartree–Fock": 58.76, "MP2": 52.01, "CCSD(T)": 53.72, "ZBL": 74.99, "Kr–C": 84.22, "Molière": 115.5}, {"distance_Å": 1.1, "r²SCAN": 32.0, "LDA": 29.12, "PBE0": 32.79, "ωB97M-V": 33.08, "Hartree–Fock": 38.3, "MP2": 31.6, "CCSD(T)": 32.89, "ZBL": 51.49, "Kr–C": 58.02, "Molière": 79.87}, {"distance_Å": 1.2, "r²SCAN": 19.83, "LDA": 17.15, "PBE0": 20.73, "ωB97M-V": 20.89, "Hartree–Fock": 25.67, "MP2": 16.08, "CCSD(T)": 20.39, "ZBL": 35.97, "Kr–C": 40.56, "Molière": 55.71}, {"distance_Å": 1.3, "r²SCAN": 12.48, "LDA": 9.951, "PBE0": 13.23, "ωB97M-V": 13.43, "Hartree–Fock": 17.87, "MP2": 8.65, "CCSD(T)": 13.06, "ZBL": 25.51, "Kr–C": 28.69, "Molière": 39.14}, {"distance_Å": 1.4, "r²SCAN": 7.319, "LDA": 5.472, "PBE0": 8.04, "ωB97M-V": 8.278, "Hartree–Fock": 12.81, "MP2": 3.846, "CCSD(T)": 8.376, "ZBL": 18.34, "Kr–C": 20.49, "Molière": 27.66}, {"distance_Å": 1.5, "r²SCAN": 3.91, "LDA": 2.323, "PBE0": 4.647, "ωB97M-V": 4.887, "Hartree–Fock": 9.3, "MP2": 0.606, "CCSD(T)": 5.055, "ZBL": 13.36, "Kr–C": 14.75, "Molière": 19.65}, {"distance_Å": 1.6, "r²SCAN": 1.661, "LDA": 0.142, "PBE0": 2.418, "ωB97M-V": 2.668, "Hartree–Fock": 6.701, "MP2": -1.613, "CCSD(T)": 2.409, "ZBL": 9.842, "Kr–C": 10.68, "Molière": 14.02}, {"distance_Å": 1.8, "r²SCAN": -0.738, "LDA": -2.148, "PBE0": 0.052, "ωB97M-V": 0.352, "Hartree–Fock": 3.592, "MP2": -4.132, "CCSD(T)": 0.394, "ZBL": 5.517, "Kr–C": 5.688, "Molière": 7.22}, {"distance_Å": 2.0, "r²SCAN": -1.634, "LDA": -2.939, "PBE0": -0.987, "ωB97M-V": -0.835, "Hartree–Fock": 2.097, "MP2": -1.244, "CCSD(T)": -0.837, "ZBL": 3.212, "Kr–C": 3.077, "Molière": 3.764}], "closest_approach": {"about": "The turning point of a head-on collision with that energy in the centre-of-mass frame, by interpolating each method's energies.", "values": [{"energy_eV": 1, "distance_Å": {"r²SCAN": 1.64, "LDA": 1.555, "PBE0": 1.699, "ωB97M-V": 1.728, "MP2": 1.486, "CCSD(T)": 1.725, "ZBL": 2.474, "Kr–C": 2.375, "Molière": 2.416}, "formulas'_errors_in_%_of_r²SCAN's_distance": {"ZBL": 50.9, "Kr–C": 44.9, "Molière": 47.4}, "of_the_methods_but_Hartree–Fock": {"spread_in_%_of_r²SCAN's_distance": 14.8, "against_ZBL": "all stop the atoms closer together"}}, {"energy_eV": 3, "distance_Å": {"r²SCAN": 1.535, "LDA": 1.475, "PBE0": 1.569, "ωB97M-V": 1.582, "Hartree–Fock": 1.864, "MP2": 1.423, "CCSD(T)": 1.571, "ZBL": 2.026, "Kr–C": 2.008, "Molière": 2.07}, "formulas'_errors_in_%_of_r²SCAN's_distance": {"ZBL": 32.0, "Kr–C": 30.8, "Molière": 34.8}, "of_the_methods_but_Hartree–Fock": {"spread_in_%_of_r²SCAN's_distance": 10.4, "against_ZBL": "all stop the atoms closer together"}}, {"energy_eV": 10, "distance_Å": {"r²SCAN": 1.343, "LDA": 1.299, "PBE0": 1.357, "ωB97M-V": 1.362, "Hartree–Fock": 1.477, "MP2": 1.278, "CCSD(T)": 1.361, "ZBL": 1.595, "Kr–C": 1.621, "Molière": 1.701}, "formulas'_errors_in_%_of_r²SCAN's_distance": {"ZBL": 18.7, "Kr–C": 20.6, "Molière": 26.7}, "of_the_methods_but_Hartree–Fock": {"spread_in_%_of_r²SCAN's_distance": 6.3, "against_ZBL": "all stop the atoms closer together"}}, {"energy_eV": 30, "distance_Å": {"r²SCAN": 1.113, "LDA": 1.094, "PBE0": 1.119, "ωB97M-V": 1.121, "Hartree–Fock": 1.16, "MP2": 1.109, "CCSD(T)": 1.119, "ZBL": 1.252, "Kr–C": 1.287, "Molière": 1.376}, "formulas'_errors_in_%_of_r²SCAN's_distance": {"ZBL": 12.5, "Kr–C": 15.6, "Molière": 23.6}, "of_the_methods_but_Hartree–Fock": {"spread_in_%_of_r²SCAN's_distance": 2.4, "against_ZBL": "all stop the atoms closer together"}}, {"energy_eV": 100, "distance_Å": {"r²SCAN": 0.875, "LDA": 0.869, "PBE0": 0.875, "ωB97M-V": 0.877, "Hartree–Fock": 0.886, "MP2": 0.874, "CCSD(T)": 0.876, "ZBL": 0.927, "Kr–C": 0.955, "Molière": 1.039}, "formulas'_errors_in_%_of_r²SCAN's_distance": {"ZBL": 5.9, "Kr–C": 9.2, "Molière": 18.7}, "of_the_methods_but_Hartree–Fock": {"spread_in_%_of_r²SCAN's_distance": 0.9, "against_ZBL": "all stop the atoms closer together"}}, {"energy_eV": 300, "distance_Å": {"r²SCAN": 0.659, "LDA": 0.656, "PBE0": 0.659, "ωB97M-V": 0.66, "Hartree–Fock": 0.663, "MP2": 0.659, "CCSD(T)": 0.66, "ZBL": 0.674, "Kr–C": 0.696, "Molière": 0.754}, "formulas'_errors_in_%_of_r²SCAN's_distance": {"ZBL": 2.2, "Kr–C": 5.5, "Molière": 14.4}, "of_the_methods_but_Hartree–Fock": {"spread_in_%_of_r²SCAN's_distance": 0.6, "against_ZBL": "all stop the atoms closer together"}}, {"energy_eV": 1000, "distance_Å": {"r²SCAN": 0.4421, "LDA": 0.441, "PBE0": 0.442, "ωB97M-V": 0.4422, "Hartree–Fock": 0.443, "MP2": 0.442, "CCSD(T)": 0.4422, "ZBL": 0.4492, "Kr–C": 0.4632, "Molière": 0.4849}, "formulas'_errors_in_%_of_r²SCAN's_distance": {"ZBL": 1.6, "Kr–C": 4.8, "Molière": 9.7}, "of_the_methods_but_Hartree–Fock": {"spread_in_%_of_r²SCAN's_distance": 0.3, "against_ZBL": "all stop the atoms closer together"}}, {"energy_eV": 3000, "distance_Å": {"r²SCAN": 0.2927, "LDA": 0.2923, "PBE0": 0.2926, "ωB97M-V": 0.2927, "Hartree–Fock": 0.2929, "MP2": 0.2927, "CCSD(T)": 0.2927, "ZBL": 0.291, "Kr–C": 0.2973, "Molière": 0.2976}, "formulas'_errors_in_%_of_r²SCAN's_distance": {"ZBL": -0.6, "Kr–C": 1.6, "Molière": 1.7}, "of_the_methods_but_Hartree–Fock": {"spread_in_%_of_r²SCAN's_distance": 0.2, "against_ZBL": "all stop the atoms farther apart"}}]}, "momentum_transfer_cross_section": {"about": "The classical scattering integral of 1 − cos θ over the impact area, at that energy in the centre-of-mass frame, by our own quadrature. A calculated curve counts only where it's positive, so the pair's attraction is left out. The nuclear stopping is the energy that the moving atom loses to one at rest, integrated over the impact area, and so is that area times half its loss in a head-on collision. It's for the elements' mean masses, and leaves out electronic stopping.", "values": [{"energy_eV": 100, "area_Å²": {"r²SCAN": 2.81, "LDA": 2.76, "PBE0": 2.82, "ωB97M-V": 2.82, "MP2": 2.82, "CCSD(T)": 2.82, "ZBL": 3.27, "Kr–C": 3.48, "Molière": 4.07}, "formulas'_errors_in_%_of_r²SCAN's_area": {"ZBL": 16.2, "Kr–C": 23.6, "Molière": 44.8}, "nuclear_stopping": {"Al on Co": {"energy_in_the_laboratory_eV": 146, "eV_Å²": {"r²SCAN": 177.0, "ZBL": 205.0}}, "Co on Al": {"energy_in_the_laboratory_eV": 318, "eV_Å²": {"r²SCAN": 386.0, "ZBL": 448.0}}}}, {"energy_eV": 300, "area_Å²": {"r²SCAN": 1.69, "LDA": 1.68, "PBE0": 1.69, "ωB97M-V": 1.69, "MP2": 1.7, "CCSD(T)": 1.69, "ZBL": 1.79, "Kr–C": 1.91, "Molière": 2.27}, "formulas'_errors_in_%_of_r²SCAN's_area": {"ZBL": 6.1, "Kr–C": 13.0, "Molière": 34.1}, "nuclear_stopping": {"Al on Co": {"energy_in_the_laboratory_eV": 437, "eV_Å²": {"r²SCAN": 319.0, "ZBL": 338.0}}, "Co on Al": {"energy_in_the_laboratory_eV": 955, "eV_Å²": {"r²SCAN": 696.0, "ZBL": 739.0}}}}, {"energy_eV": 1000, "area_Å²": {"r²SCAN": 0.811, "LDA": 0.806, "PBE0": 0.81, "ωB97M-V": 0.811, "MP2": 0.812, "CCSD(T)": 0.811, "ZBL": 0.838, "Kr–C": 0.893, "Molière": 1.02}, "formulas'_errors_in_%_of_r²SCAN's_area": {"ZBL": 3.4, "Kr–C": 10.2, "Molière": 25.6}, "nuclear_stopping": {"Al on Co": {"energy_in_the_laboratory_eV": 1458, "eV_Å²": {"r²SCAN": 509.0, "ZBL": 527.0}}, "Co on Al": {"energy_in_the_laboratory_eV": 3184, "eV_Å²": {"r²SCAN": 1110.0, "ZBL": 1150.0}}}}, {"energy_eV": 3000, "area_Å²": {"r²SCAN": 0.371, "LDA": 0.37, "PBE0": 0.371, "ωB97M-V": 0.371, "MP2": 0.371, "CCSD(T)": 0.371, "ZBL": 0.374, "Kr–C": 0.395, "Molière": 0.415}, "formulas'_errors_in_%_of_r²SCAN's_area": {"ZBL": 0.8, "Kr–C": 6.4, "Molière": 11.8}, "nuclear_stopping": {"Al on Co": {"energy_in_the_laboratory_eV": 4373, "eV_Å²": {"r²SCAN": 699.0, "ZBL": 705.0}}, "Co on Al": {"energy_in_the_laboratory_eV": 9553, "eV_Å²": {"r²SCAN": 1530.0, "ZBL": 1540.0}}}}]}, "electronic_states": {"about": "In r²SCAN. The screening is the energy as a share of the bare nuclei's repulsion. The spin is the excess of electrons with one spin over those with the other, or 2S. Where S² is well over S(S + 1), the determinant mixes several spin states, and its spin needn't be the true ground state's. Other methods' spins are given where their lowest configuration's differs. A dipole is positive if the second atom's end is. The next configuration's energy is over the lowest's, and is given only where one that was run lies within 1 eV. It has to differ in its numbers of σ, π, δ or φ electrons, or of doubly filled orbitals.", "values": [{"distance_Å": 0.15, "screening": 0.35, "electrons": "18 σ, 18 π, 4 δ", "spin": 2, "S²": 2.01, "highest_filled_level_eV": -4.17, "dipole_D": -3.75, "starts_tried": 10}, {"distance_Å": 0.2, "screening": 0.267, "electrons": "18 σ, 18 π, 4 δ", "spin": 2, "S²": 2.01, "highest_filled_level_eV": -4.17, "dipole_D": -4.19, "starts_tried": 11}, {"distance_Å": 0.25, "screening": 0.213, "electrons": "19 σ, 17 π, 4 δ", "spin": 2, "S²": 2.01, "highest_filled_level_eV": -2.95, "dipole_D": -2.67, "starts_tried": 13}, {"distance_Å": 0.3, "screening": 0.168, "electrons": "20 σ, 16 π, 4 δ", "spin": 0, "S²": 0.0, "highest_filled_level_eV": -5.67, "dipole_D": -0.68, "starts_tried": 6}, {"distance_Å": 0.35, "screening": 0.132, "electrons": "20 σ, 16 π, 4 δ", "spin": 0, "S²": 0.0, "highest_filled_level_eV": -5.5, "dipole_D": -0.31, "starts_tried": 5}, {"distance_Å": 0.4, "screening": 0.105, "electrons": "20 σ, 16 π, 4 δ", "spin": 0, "S²": 0.0, "highest_filled_level_eV": -5.18, "dipole_D": -0.14, "starts_tried": 5}, {"distance_Å": 0.45, "screening": 0.0846, "electrons": "20 σ, 16 π, 4 δ", "spin": 0, "S²": 0.0, "highest_filled_level_eV": -4.69, "dipole_D": -0.27, "starts_tried": 8}, {"distance_Å": 0.5, "screening": 0.0692, "electrons": "20 σ, 16 π, 4 δ", "spin": 0, "S²": 0.0, "highest_filled_level_eV": -4.31, "dipole_D": -0.45, "spin_in_other_methods": {"Hartree–Fock": 2}, "next_configuration_eV": 0.19, "starts_tried": 11}, {"distance_Å": 0.6, "screening": 0.0479, "electrons": "18 σ, 18 π, 4 δ", "spin": 2, "S²": 2.01, "highest_filled_level_eV": -4.05, "dipole_D": 2.07, "next_configuration_eV": 0.28, "starts_tried": 11}, {"distance_Å": 0.7, "screening": 0.034, "electrons": "18 σ, 18 π, 4 δ", "spin": 2, "S²": 2.01, "highest_filled_level_eV": -4.3, "dipole_D": 1.32, "next_configuration_eV": 0.16, "starts_tried": 12}, {"distance_Å": 0.8, "screening": 0.0234, "electrons": "19 σ, 17 π, 4 δ", "spin": 2, "S²": 2.0, "highest_filled_level_eV": -3.9, "dipole_D": 3.03, "next_configuration_eV": 0.55, "starts_tried": 12}, {"distance_Å": 0.9, "screening": 0.0156, "electrons": "19 σ, 17 π, 4 δ", "spin": 2, "S²": 2.01, "highest_filled_level_eV": -3.55, "dipole_D": 2.94, "next_configuration_eV": 0.67, "starts_tried": 12}, {"distance_Å": 1.0, "screening": 0.0104, "electrons": "20 σ, 16 π, 4 δ", "spin": 0, "S²": 0.24, "highest_filled_level_eV": -3.43, "dipole_D": 3.45, "spin_in_other_methods": {"MP2": 2, "CCSD(T)": 2}, "next_configuration_eV": 0.21, "starts_tried": 22}, {"distance_Å": 1.1, "screening": 0.00696, "electrons": "20 σ, 16 π, 4 δ", "spin": 0, "S²": 0.2, "highest_filled_level_eV": -3.68, "dipole_D": 2.72, "spin_in_other_methods": {"Hartree–Fock": 4}, "next_configuration_eV": 0.56, "starts_tried": 16}, {"distance_Å": 1.2, "screening": 0.00471, "electrons": "20 σ, 16 π, 4 δ", "spin": 0, "S²": 0.15, "highest_filled_level_eV": -3.57, "dipole_D": 2.03, "spin_in_other_methods": {"Hartree–Fock": 4}, "next_configuration_eV": 0.64, "starts_tried": 16}, {"distance_Å": 1.3, "screening": 0.00321, "electrons": "20 σ, 16 π, 4 δ", "spin": 0, "S²": 0.0, "highest_filled_level_eV": -2.98, "dipole_D": 1.44, "spin_in_other_methods": {"PBE0": 2, "Hartree–Fock": 4}, "next_configuration_eV": 0.04, "starts_tried": 17}, {"distance_Å": 1.4, "screening": 0.00203, "electrons": "21 σ, 16 π, 3 δ", "spin": 2, "S²": 2.04, "highest_filled_level_eV": -4.04, "dipole_D": -0.33, "spin_in_other_methods": {"LDA": 0, "Hartree–Fock": 4, "MP2": 0, "CCSD(T)": 0}, "next_configuration_eV": 0.56, "starts_tried": 18}, {"distance_Å": 1.5, "screening": 0.00116, "electrons": "21 σ, 16 π, 3 δ", "spin": 2, "S²": 2.06, "highest_filled_level_eV": -4.18, "dipole_D": -0.16, "spin_in_other_methods": {"MP2": 0}, "next_configuration_eV": 0.99, "starts_tried": 19}, {"distance_Å": 1.6, "screening": 0.000526, "electrons": "21 σ, 16 π, 3 δ", "spin": 2, "S²": 2.1, "highest_filled_level_eV": -4.31, "dipole_D": 0.02, "spin_in_other_methods": {"MP2": 0}, "starts_tried": 20}, {"distance_Å": 1.8, "screening": -0.000263, "electrons": "21 σ, 16 π, 3 δ", "spin": 2, "S²": 2.22, "highest_filled_level_eV": -4.31, "dipole_D": 0.4, "spin_in_other_methods": {"MP2": 0}, "starts_tried": 19}, {"distance_Å": 2.0, "screening": -0.000646, "electrons": "21 σ, 16 π, 3 δ", "spin": 2, "S²": 2.15, "highest_filled_level_eV": -4.1, "dipole_D": 1.03, "next_configuration_eV": 0.42, "starts_tried": 17}]}, "convergence_with_the_basis": [{"distance_Å": 0.3, "r²SCAN_eV": {"double_zeta": 2865.1, "triple_zeta": 2826.3, "quadruple_zeta": 2824.2}, "triple_over_quadruple_in_%": 0.1}, {"distance_Å": 0.7, "r²SCAN_eV": {"double_zeta": 248.5, "triple_zeta": 245.6, "quadruple_zeta": 245.4}, "triple_over_quadruple_in_%": 0.1}, {"distance_Å": 1.1, "r²SCAN_eV": {"double_zeta": 32.43, "triple_zeta": 32.0, "quadruple_zeta": 31.99}, "triple_over_quadruple_in_%": 0.0}, {"distance_Å": 1.5, "r²SCAN_eV": {"double_zeta": 4.029, "triple_zeta": 3.91, "quadruple_zeta": 3.919}, "triple_over_quadruple_in_%": -0.2}], "against_VASP": {"about": "How close VASP's PAW files can come. These are other runs than those above: r²SCAN without spin and with Fermi smearing of 0.3 eV, for the pair and its atoms, so that both codes treat spin and occupations alike. The values are free energies. VASP had its PBE-made files, a cubic box of 11 Å and the stated cutoff. Its error is against PySCF with all electrons, and includes those of its frozen cores, its overlapping spheres, its cutoff and its box, and that of PySCF's basis. The box's reached 3.5% in tests with Cs, at 3 eV. VASP's error is given as a percentage only where the all-electron repulsion is over 3 eV. A null is a run that didn't converge or finish, as VASP's may not where its spheres overlap far.", "values": [{"distance_Å": 0.8, "all_electrons_eV": 146.6, "VASP_eV": {"Al and Co at 400 eV": 22.83, "Al and Co_pv at 400 eV": 23.92, "Al_sv_GW and Co_sv_GW at 900 eV": null}, "error_in_%": {"Al and Co at 400 eV": -84.4, "Al and Co_pv at 400 eV": -83.7}}, {"distance_Å": 0.9, "all_electrons_eV": 86.44, "VASP_eV": {"Al and Co at 400 eV": 17.06, "Al and Co_pv at 400 eV": 17.58, "Al_sv_GW and Co_sv_GW at 900 eV": null}, "error_in_%": {"Al and Co at 400 eV": -80.3, "Al and Co_pv at 400 eV": -79.7}}, {"distance_Å": 1.0, "all_electrons_eV": 51.13, "VASP_eV": {"Al and Co at 400 eV": 14.49, "Al and Co_pv at 400 eV": 15.64, "Al_sv_GW and Co_sv_GW at 900 eV": 14.09}, "error_in_%": {"Al and Co at 400 eV": -71.7, "Al and Co_pv at 400 eV": -69.4, "Al_sv_GW and Co_sv_GW at 900 eV": -72.4}}, {"distance_Å": 1.1, "all_electrons_eV": 30.58, "VASP_eV": {"Al and Co at 400 eV": 12.54, "Al and Co_pv at 400 eV": 14.21, "Al_sv_GW and Co_sv_GW at 900 eV": 19.17}, "error_in_%": {"Al and Co at 400 eV": -59.0, "Al and Co_pv at 400 eV": -53.5, "Al_sv_GW and Co_sv_GW at 900 eV": -37.3}}, {"distance_Å": 1.2, "all_electrons_eV": 18.38, "VASP_eV": {"Al and Co at 400 eV": 10.25, "Al and Co_pv at 400 eV": 11.91, "Al_sv_GW and Co_sv_GW at 900 eV": 16.25}, "error_in_%": {"Al and Co at 400 eV": -44.2, "Al and Co_pv at 400 eV": -35.2, "Al_sv_GW and Co_sv_GW at 900 eV": -11.6}}, {"distance_Å": 1.3, "all_electrons_eV": 10.86, "VASP_eV": {"Al and Co at 400 eV": 7.604, "Al and Co_pv at 400 eV": 8.857, "Al_sv_GW and Co_sv_GW at 900 eV": 10.79}, "error_in_%": {"Al and Co at 400 eV": -30.0, "Al and Co_pv at 400 eV": -18.4, "Al_sv_GW and Co_sv_GW at 900 eV": -0.6}}, {"distance_Å": 1.4, "all_electrons_eV": 6.027, "VASP_eV": {"Al and Co at 400 eV": 4.937, "Al and Co_pv at 400 eV": 5.697, "Al_sv_GW and Co_sv_GW at 900 eV": 6.198}, "error_in_%": {"Al and Co at 400 eV": -18.1, "Al and Co_pv at 400 eV": -5.5, "Al_sv_GW and Co_sv_GW at 900 eV": 2.8}}, {"distance_Å": 1.5, "all_electrons_eV": 2.837, "VASP_eV": {"Al and Co at 400 eV": 2.574, "Al and Co_pv at 400 eV": 2.95, "Al_sv_GW and Co_sv_GW at 900 eV": 2.953}}, {"distance_Å": 1.6, "all_electrons_eV": 0.715, "VASP_eV": {"Al and Co at 400 eV": 0.704, "Al and Co_pv at 400 eV": 0.857, "Al_sv_GW and Co_sv_GW at 900 eV": 0.78}}, {"distance_Å": 1.8, "all_electrons_eV": -1.567, "VASP_eV": {"Al and Co at 400 eV": -1.53, "Al and Co_pv at 400 eV": -1.511, "Al_sv_GW and Co_sv_GW at 900 eV": -1.547}}, {"distance_Å": 2.0, "all_electrons_eV": -2.41, "VASP_eV": {"Al and Co at 400 eV": -2.39, "Al and Co_pv at 400 eV": -2.387, "Al_sv_GW and Co_sv_GW at 900 eV": null}}]}, "notes_on_the_results": {"doubts": ["At 1.1, 1.8 Å a coupled-cluster amplitude is over 0.25, so one determinant describes the pair poorly, and MP2 and CCSD(T) are less sure there.", "At 1.2, 1.3, 1.4, 1.5, 1.6, 1.8 Å MP2 is over 1.5 eV and over 10% from CCSD(T), so its second order isn't enough there."]}, "run_times": ["a free atom's levels in PySCF, in r²SCAN and then Hartree–Fock, to choose its frozen core, 2 runs (1 atoms): 2 to 7 s each on 16 vCPUs (AMD EPYC).", "all-electron runs of a free atom in PySCF: a search of its configurations in r²SCAN, and then LDA, PBE0, ωB97M-V, Hartree–Fock, MP2 and CCSD(T), 2 runs (1 atoms): 10 to 145 s each on 16 vCPUs (AMD EPYC).", "all-electron runs of the pair at each distance in PySCF: a search of its configurations in r²SCAN, and then LDA, PBE0, ωB97M-V, Hartree–Fock, MP2 and CCSD(T) (2 atoms): 6,369 s on 16 vCPUs (AMD EPYC).", "a search of the pair's configurations, in all-electron Hartree–Fock in PySCF (2 atoms): 585 s on 16 vCPUs (Intel Xeon).", "all-electron runs of a free atom in PySCF, from each high-spin filling of its s and d orbitals: r²SCAN, LDA, PBE0, ωB97M-V, Hartree–Fock, MP2 and CCSD(T) (1 atoms): 175 s on 16 vCPUs (AMD EPYC).", "a wider search of the pair's configurations, in all-electron r²SCAN in PySCF (2 atoms): 887 s on 16 vCPUs (AMD EPYC).", "all-electron r²SCAN single points without spin in PySCF, of the pair and its atoms (2 atoms): 79 s on 16 vCPUs (AMD EPYC)."]}